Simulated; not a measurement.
{"material": "amorphous Mg₀.₆Sr₀.₄O₁ on 4H-SiC", "family": "amorphous insulators on GaN and silicon carbide", "design": {"channel": "4H-SiC", "host": "Mg", "guest": "Sr", "share": 0.4, "nitrogen": 0}, "what": "one cell of amorphous Mg₀.₆Sr₀.₄O₁", "formula": "Mg36Sr24O60", "method": "Quenched from the melt with the learned potential PET-MAD, which also gave the vibrations, and relaxed with its cell in r²SCAN (our DFT code). The gap with vibrations is from one snapshot, so its difference from the gap at rest is noisy. A gap is at Γ. It passes over one filled level for every 20 anions, and up to as many empty ones that are spread over fewer than ten atoms. The optical permittivity is from r²SCAN in VASP.", "check_against_measurements": {"summary": "Barriers for holes were compared with 18 photoemission values from three groups, mostly of simple oxides on GaN. A change of insulator within one group's values was 0.63 eV off, against 1.03 eV for predicting no change, but among the metal oxides alone it was hardly better than predicting no change. Barriers for electrons failed the same check (1.6 eV off, no better than no change), and oxynitrides, the interface's own dipole and the other properties are unchecked.", "properties": {"barrier for holes": {"bar": "missed, with an error in a change of 0.63 eV, where 0.5 was allowed and predicting no change gives 1.03", "least_change_taken_as_resolved": "0.65 eV"}}, "failed": {"barrier for electrons": "an error in a change of 1.63 eV, against a bar of 0.50 and 1.60 for predicting no change"}}, "known_limit": "Against 12 measured cases on GaN and SiC, ten of this method's conduction edges were within about 0.8 eV, as often high as low. MgO's was about 3 eV too low, and that of an oxide of Al and Ti 1.5 eV too high. So a change in the barrier for electrons between insulators was no better than predicting none.", "caveats": ["By our own rule, a cell is partly crystallised if its cations' strongest Bragg peak is over half a perfect crystal's. Glassy ones have 0.15 to 0.4 of it, and some lie between.", "The hybrid's gaps of these glasses can miss those of real films by about 2 eV either way. Silica's is 9.9 eV against a measured 8.9 (Afanas'ev and Stesmans, 2000), and MgO's barriers on GaN are 2.3 eV for holes and 0.1 for electrons, against a measured 1.2 and 2.8 (Supardan and colleagues, 2019)."], "quench_ps": 13.8, "partly_crystallised": false, "density_g_cm3": 3.544, "optical_permittivity_zz": 3.037, "gap_ev": {"r2scan": 2.824, "hse06": 3.774, "dielectric_dependent_pbe0": 5.197, "dielectric_dependent_pbe0_with_vibrations": 5.005}, "cations": {"Mg": {"anions_around": 4.111, "median_bond_angstrom": 1.99}, "Sr": {"anions_around": 5.583, "median_bond_angstrom": 2.574}}, "largest_force_left_ev_angstrom": 0.04, "structure_from_learned_potential": {"lattice_angstrom": [[12.299, 0.0, 0.0], [0.0, 12.299, 0.0], [0.0, 0.0, 12.299]], "sites_fractional": [["O", 0.2111, 0.2583, 0.3981], ["Mg", 0.8221, 0.9817, 0.6114], ["O", 0.8694, 0.0178, 0.7582], ["O", 0.7817, 0.566, 0.747], ["Mg", 0.0959, 0.6942, 0.8179], ["O", 0.9919, 0.0986, 0.4061], ["Mg", 0.6815, 0.4566, 0.78], ["Sr", 0.7967, 0.7139, 0.63], ["O", 0.9671, 0.6996, 0.7326], ["Mg", 0.5267, 0.3113, 0.5635], ["Sr", 0.759, 0.9076, 0.0563], ["O", 0.2344, 0.7107, 0.1484], ["O", 0.8203, 0.7173, 0.1424], ["Sr", 0.7123, 0.226, 0.0654], ["O", 0.3535, 0.9435, 0.0893], ["O", 0.9128, 0.2851, 0.0582], ["O", 0.5556, 0.3484, 0.1092], ["O", 0.2667, 0.7964, 0.4766], ["Mg", 0.5449, 0.2676, 0.3336], ["Mg", 0.0012, 0.3155, 0.6696], ["O", 0.2269, 0.037, 0.2908], ["O", 0.5526, 0.4061, 0.4272], ["O", 0.0563, 0.5198, 0.135], ["O", 0.3801, 0.5735, 0.4641], ["O", 0.3579, 0.4233, 0.2652], ["Mg", 0.9161, 0.178, 0.5234], ["Sr", 0.6266, 0.0326, 0.2812], ["Sr", 0.0683, 0.7314, 0.5375], ["Mg", 0.8743, 0.3617, 0.9229], ["Mg", 0.3129, 0.7272, 0.7685], ["Sr", 0.5111, 0.5342, 0.6194], ["Mg", 0.4232, 0.5776, 0.89], ["O", 0.1016, 0.4921, 0.4156], ["Mg", 0.6015, 0.8633, 0.5314], ["Mg", 0.2923, 0.2789, 0.2551], ["Sr", 0.8885, 0.9049, 0.354], ["O", 0.9403, 0.5075, 0.9175], ["Mg", 0.124, 0.1445, 0.328], ["O", 0.7115, 0.0878, 0.9085], ["Sr", 0.2098, 0.8463, 0.2954], ["O", 0.3838, 0.8562, 0.7145], ["O", 0.4991, 0.9627, 0.8797], ["O", 0.9207, 0.2773, 0.7975], ["Mg", 0.4534, 0.002, 0.711], ["O", 0.3697, 0.5864, 0.7393], ["Mg", 0.5518, 0.3939, 0.952], ["O", 0.8114, 0.0128, 0.2087], ["Mg", 0.6079, 0.0907, 0.5695], ["O", 0.0322, 0.7681, 0.3094], ["Mg", 0.5538, 0.1134, 0.8984], ["Mg", 0.7317, 0.9598, 0.8135], ["Sr", 0.0103, 0.8916, 0.7855], ["O", 0.0354, 0.1563, 0.6392], ["Sr", 0.9284, 0.5927, 0.3079], ["O", 0.3713, 0.7288, 0.9244], ["Mg", 0.2265, 0.704, 0.9914], ["Mg", 0.4603, 0.4681, 0.1451], ["O", 0.9027, 0.3955, 0.3022], ["Sr", 0.2902, 0.9525, 0.8978], ["O", 0.0529, 0.4652, 0.6747], ["O", 0.4932, 0.9787, 0.5476], ["O", 0.7333, 0.8143, 0.8828], ["Mg", 0.3222, 0.3286, 0.981], ["Sr", 0.8794, 0.1837, 0.2525], ["O", 0.6943, 0.2265, 0.2909], ["O", 0.9538, 0.9046, 0.5556], ["O", 0.5532, 0.1367, 0.7195], ["Sr", 0.2319, 0.4507, 0.7663], ["Sr", 0.767, 0.6292, 0.9418], ["O", 0.4581, 0.2618, 0.9085], ["Mg", 0.0881, 0.486, 0.977], ["Mg", 0.0584, 0.0244, 0.5343], ["Mg", 0.4676, 0.5137, 0.3515], ["O", 0.5858, 0.8625, 0.14], ["O", 0.204, 0.0148, 0.5785], ["O", 0.6951, 0.8692, 0.4002], ["O", 0.6912, 0.9057, 0.661], ["Sr", 0.2094, 0.5539, 0.2577], ["O", 0.556, 0.1006, 0.0719], ["O", 0.3967, 0.4696, 0.9999], ["Mg", 0.3275, 0.0705, 0.1768], ["Mg", 0.9711, 0.1299, 0.7889], ["O", 0.9437, 0.3322, 0.5174], ["Mg", 0.9897, 0.4875, 0.5296], ["Sr", 0.0154, 0.7259, 0.1084], ["O", 0.4275, 0.1748, 0.2644], ["O", 0.3299, 0.1004, 0.7586], ["Sr", 0.3555, 0.0963, 0.4559], ["Sr", 0.5544, 0.7842, 0.7927], ["O", 0.711, 0.358, 0.9049], ["O", 0.1044, 0.0682, 0.849], ["O", 0.5769, 0.5442, 0.869], ["O", 0.1783, 0.5879, 0.8941], ["O", 0.5101, 0.6002, 0.2236], ["O", 0.1757, 0.7824, 0.7097], ["O", 0.1737, 0.354, 0.932], ["O", 0.9019, 0.6129, 0.4972], ["Mg", 0.0471, 0.3456, 0.3737], ["Mg", 0.4659, 0.2195, 0.1079], ["Mg", 0.4223, 0.2282, 0.7539], ["Mg", 0.5043, 0.9587, 0.0417], ["O", 0.6431, 0.3754, 0.65], ["Sr", 0.4252, 0.7473, 0.1165], ["O", 0.5488, 0.7191, 0.5709], ["O", 0.2988, 0.2169, 0.0975], ["O", 0.3868, 0.3405, 0.6431], ["O", 0.0745, 0.2613, 0.2272], ["O", 0.1033, 0.7975, 0.9428], ["Mg", 0.1832, 0.1041, 0.7092], ["Mg", 0.2657, 0.8777, 0.6123], ["O", 0.7721, 0.1251, 0.5578], ["Sr", 0.2762, 0.4128, 0.491], ["Mg", 0.3988, 0.7197, 0.5104], ["Sr", 0.749, 0.3609, 0.4386], ["Mg", 0.9365, 0.5451, 0.7622], ["Mg", 0.9794, 0.3826, 0.1637], ["Sr", 0.734, 0.2154, 0.7511], ["Sr", 0.6616, 0.7299, 0.2603], ["Sr", 0.1019, 0.2, 0.0214], ["O", 0.5347, 0.1878, 0.4715]]}, "structure_after_r2scan": {"lattice_angstrom": [[12.254, 0.087, 0.17], [0.087, 12.574, -0.061], [0.17, -0.061, 11.978]], "sites_fractional": [["O", 0.2015, 0.2683, 0.4059], ["Mg", 0.8118, 0.9723, 0.5941], ["O", 0.8725, 0.0083, 0.7444], ["O", 0.7885, 0.5634, 0.7453], ["Mg", 0.1112, 0.6968, 0.8093], ["O", 0.9885, 0.096, 0.4074], ["Mg", 0.6842, 0.4593, 0.7812], ["Sr", 0.8113, 0.7212, 0.643], ["O", 0.9729, 0.6993, 0.7461], ["Mg", 0.5144, 0.3205, 0.5676], ["Sr", 0.755, 0.8988, 0.0692], ["O", 0.2411, 0.7088, 0.1413], ["O", 0.8223, 0.7237, 0.1591], ["Sr", 0.7106, 0.2195, 0.0686], ["O", 0.3443, 0.9443, 0.1062], ["O", 0.9091, 0.2841, 0.062], ["O", 0.5492, 0.3485, 0.1171], ["O", 0.2732, 0.8023, 0.4475], ["Mg", 0.5415, 0.2753, 0.3269], ["Mg", 0.0067, 0.3133, 0.6746], ["O", 0.2247, 0.0473, 0.3036], ["O", 0.5461, 0.4124, 0.427], ["O", 0.0518, 0.5203, 0.1397], ["O", 0.3659, 0.5709, 0.4637], ["O", 0.3457, 0.4287, 0.2595], ["Mg", 0.9168, 0.1771, 0.5307], ["Sr", 0.631, 0.0404, 0.2967], ["Sr", 0.0771, 0.7271, 0.5141], ["Mg", 0.8708, 0.3587, 0.9249], ["Mg", 0.3329, 0.7215, 0.7501], ["Sr", 0.5285, 0.5518, 0.5909], ["Mg", 0.4379, 0.5738, 0.8854], ["O", 0.0939, 0.4969, 0.4196], ["Mg", 0.5968, 0.8671, 0.531], ["Mg", 0.2821, 0.2874, 0.2566], ["Sr", 0.8979, 0.9031, 0.3434], ["O", 0.934, 0.5016, 0.9268], ["Mg", 0.1199, 0.1537, 0.3362], ["O", 0.712, 0.0844, 0.9076], ["Sr", 0.2129, 0.8614, 0.2711], ["O", 0.4049, 0.8465, 0.6948], ["O", 0.4936, 0.9578, 0.8934], ["O", 0.9174, 0.269, 0.7995], ["Mg", 0.4556, 0.997, 0.708], ["O", 0.3908, 0.5797, 0.7319], ["Mg", 0.5533, 0.3879, 0.9546], ["O", 0.8152, 0.0178, 0.2057], ["Mg", 0.6042, 0.1008, 0.5673], ["O", 0.0428, 0.7592, 0.302], ["Mg", 0.5527, 0.104, 0.9031], ["Mg", 0.7403, 0.9562, 0.815], ["Sr", 0.0213, 0.8902, 0.7707], ["O", 0.0404, 0.1549, 0.639], ["Sr", 0.9197, 0.5936, 0.3048], ["O", 0.3835, 0.723, 0.9164], ["Mg", 0.2377, 0.6995, 0.983], ["Mg", 0.4516, 0.4706, 0.1389], ["O", 0.8958, 0.4001, 0.3082], ["Sr", 0.2818, 0.9492, 0.9089], ["O", 0.0578, 0.461, 0.6781], ["O", 0.4965, 0.9894, 0.5373], ["O", 0.7404, 0.8133, 0.8899], ["Mg", 0.318, 0.3268, 0.9822], ["Sr", 0.8811, 0.1837, 0.2538], ["O", 0.6933, 0.2278, 0.2877], ["O", 0.9577, 0.8972, 0.5481], ["O", 0.5515, 0.1297, 0.7251], ["Sr", 0.2432, 0.4521, 0.771], ["Sr", 0.7682, 0.627, 0.9512], ["O", 0.4586, 0.2541, 0.917], ["Mg", 0.0849, 0.4843, 0.979], ["Mg", 0.0589, 0.0185, 0.5313], ["Mg", 0.4556, 0.5096, 0.347], ["O", 0.5794, 0.8656, 0.1601], ["O", 0.2017, 0.0025, 0.5849], ["O", 0.7143, 0.8922, 0.4166], ["O", 0.6842, 0.8933, 0.668], ["Sr", 0.2033, 0.5665, 0.2639], ["O", 0.5508, 0.0996, 0.0809], ["O", 0.3948, 0.4636, 0.9877], ["Mg", 0.3248, 0.0803, 0.185], ["Mg", 0.9649, 0.1226, 0.7876], ["O", 0.9399, 0.3311, 0.524], ["Mg", 0.9784, 0.4894, 0.5368], ["Sr", 0.0219, 0.7197, 0.1005], ["O", 0.4186, 0.1866, 0.2693], ["O", 0.3289, 0.0894, 0.7631], ["Sr", 0.3516, 0.1108, 0.4621], ["Sr", 0.5592, 0.7932, 0.8162], ["O", 0.7089, 0.353, 0.9036], ["O", 0.0983, 0.0649, 0.8541], ["O", 0.5917, 0.5465, 0.8898], ["O", 0.1722, 0.5872, 0.8971], ["O", 0.5025, 0.6, 0.2225], ["O", 0.1928, 0.7656, 0.6889], ["O", 0.1714, 0.3541, 0.9311], ["O", 0.9004, 0.6183, 0.4996], ["Mg", 0.0421, 0.3528, 0.3773], ["Mg", 0.4609, 0.2221, 0.1053], ["Mg", 0.4171, 0.2168, 0.7605], ["Mg", 0.4972, 0.9611, 0.0607], ["O", 0.6343, 0.3823, 0.6503], ["Sr", 0.4322, 0.7436, 0.1167], ["O", 0.5539, 0.7213, 0.4875], ["O", 0.2923, 0.2171, 0.0979], ["O", 0.3707, 0.3251, 0.6501], ["O", 0.0716, 0.2653, 0.2302], ["O", 0.1263, 0.8047, 0.9329], ["Mg", 0.1826, 0.0992, 0.7125], ["Mg", 0.2785, 0.8709, 0.5958], ["O", 0.769, 0.1242, 0.5581], ["Sr", 0.2591, 0.4191, 0.5038], ["Mg", 0.3986, 0.7168, 0.4635], ["Sr", 0.7431, 0.353, 0.4419], ["Mg", 0.9443, 0.547, 0.7714], ["Mg", 0.9748, 0.3839, 0.1661], ["Sr", 0.7285, 0.2152, 0.7528], ["Sr", 0.652, 0.7377, 0.2938], ["Sr", 0.0969, 0.2016, 0.018], ["O", 0.5354, 0.2, 0.4722]]}, "run_times": ["r²SCAN and HSE06 on the channel's crystal in our DFT code (8 atoms): 8 s on 16 vCPUs (Intel Xeon).", "melt, quench and vibrations of the glass with PET-MAD, 6 runs (120 atoms): 2,006 to 2,578 s each on 4 vCPUs (AMD EPYC).", "r²SCAN relaxation of the glass in our DFT code, 6 runs (120 atoms): 99 to 518 s each on 16 vCPUs (AMD EPYC, Intel Xeon).", "levels of the glass in our DFT code, once with HSE06 and twice with dielectric-dependent PBE0, 6 runs (120 atoms): 334 to 900 s each on 16 vCPUs (AMD EPYC, Intel Xeon).", "melt and quench of the insulator on the channel with PET-MAD, 10 runs (290 atoms): 905 to 1,876 s each on 16 vCPUs (AMD EPYC, Intel Xeon).", "r²SCAN relaxation of the stack in our DFT code, 10 runs (386 atoms): 209 to 1,220 s each on 16 vCPUs (AMD EPYC, Intel Xeon)."]}